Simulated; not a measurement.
{"formula": "TaCuAl", "space_group": "Amm2", "property": "relaxed structure and formation energy", "method": {"name": "r²SCAN", "program": "dft", "known_error": "On alloys and other crystals with few anions or none in our tests, it missed measured formation enthalpies by 0.05 eV per atom and volumes by 1.5% on average. Its competing phases and elements may have used any of our builds. Put on one zero, their energies agreed within 0.13 meV per atom in nine of ten, but about one magnetic run in fifty ended in another state."}, "notes": ["A learned potential took the relaxation's first steps, and DFT finished it. No distortion of lower symmetry was looked for, except any that an order of spins or orbitals brings, so the crystal may be unstable against one.", "The values with spin–orbit coupling rest on a further run, with no atom moved. All the others leave it out.", "The hull is built from a list of measured and predicted phases of these elements, in the same method. Most of those were relaxed by a learned potential and then loosely by DFT, which in a few left the potential's cell as it was.", "In our tests the cohesive energies of 22 transition metals missed by 0.4 eV per atom on average, and a compound carries its elements' errors in proportion.", "The states at the Fermi level are averaged over about 0.1 eV.", "A label such as Ta1 counts that element's sites, in the structure's order.", "The formation energy is relative to bcc Ta, fcc Cu and fcc Al.", "The relaxed crystal is itself among the listed phases, one from the Materials Project."], "structure": {"cell": {"a": 8.024, "b": 5.034, "c": 8.527}, "sites": [["Ta", "4c", 0.1828, 0, 0], ["Ta", "4c", 0.3114, 0, 0.3272], ["Cu", "2a", 0, 0, 0.4923], ["Cu", "2b", 0.5, 0, 0.8244], ["Cu", "4d", 0, 0.2394, 0.2521], ["Al", "4c", 0.2371, 0, 0.668], ["Al", "4e", 0.5, 0.2419, 0.0695]], "relaxed_in": "r²SCAN", "before_relaxation": {"source": "a calculated one from the Materials Project", "space_group": "Amm2", "cell": {"a": 8.029, "b": 5.03, "c": 8.519}, "sites": [["Ta", "4c", 0.1835, 0, 0], ["Ta", "4c", 0.3112, 0, 0.3273], ["Cu", "2a", 0, 0, 0.4924], ["Cu", "2b", 0.5, 0, 0.8251], ["Cu", "4d", 0, 0.2398, 0.2517], ["Al", "4c", 0.2374, 0, 0.6681], ["Al", "4e", 0.5, 0.242, 0.0699]]}}, "values": {"formation_energy_eV_per_atom": -0.294, "energy_above_hull_meV_per_atom": 36, "cohesive_energy_eV_per_atom": 5.44, "band_gap_eV": 0.0, "states_at_fermi_level_per_eV_per_atom": 0.4, "unenhanced_sommerfeld_coefficient_mJ_per_K2_per_mol_of_atoms": 0.95, "density_g_per_cm3": 10.47, "volume_Å3_per_atom": 14.35, "magnetic_order": "none", "formation_energy_with_spin_orbit_eV_per_atom": -0.296, "band_gap_with_spin_orbit_eV": 0.0, "states_at_fermi_level_with_spin_orbit_per_eV_per_atom": 0.4, "dimensions_of_bonding": 3, "is_polar": true, "nearest_neighbours_Å": {"Cu–Cu": 2.38, "Cu–Al": 2.42, "Ta–Cu": 2.85, "Ta–Al": 2.86}, "neighbours": {"Ta1": "5 Al (1 at 2.86, 2 at 2.88 and 2 at 2.93 Å), 7 Cu at 2.87 to 2.95 Å and 4 Ta (1 at 2.93, 1 at 2.97 and 2 at 3.09 Å)", "Ta2": "5 Cu (2 at 2.85, 1 at 2.87 and 2 at 2.94 Å), 7 Al at 2.87 to 2.97 Å and 4 Ta (1 at 2.97, 1 at 3.03 and 2 at 3.09 Å)", "Cu1 and Cu3": "4 Cu at 2.38 to 2.62 Å, 2 Al at 2.42 Å and 6 Ta at 2.85 to 2.91 Å [icosahedron]", "Cu2": "6 Al (2 at 2.42, 2 at 2.50 and 2 at 2.53 Å) and 6 Ta (4 at 2.94 and 2 at 2.95 Å) [icosahedron]", "Al1": "4 Cu (3 at 2.42 and 1 at 2.50 Å), 2 Al at 2.62 Å and 6 Ta at 2.86 to 2.97 Å [icosahedron]", "Al2": "2 Cu at 2.42 and 2.53 Å, 4 Al (1 at 2.43, 1 at 2.60 and 2 at 2.62 Å) and 6 Ta (2 at 2.87, 2 at 2.88 and 2 at 2.93 Å) [icosahedron]"}, "lowest_mixture_of_other_formulas": [{"formula": "Ta6Cu4Al3", "space_group": "C2/m", "share_of_atoms": 0.447, "formation_energy_eV_per_atom": -0.257, "structure_is_from": "our own calculations"}, {"formula": "Ta2CuAl3", "space_group": "P6_3/mmc", "share_of_atoms": 0.381, "formation_energy_eV_per_atom": -0.424, "structure_is_from": "Alexandria"}, {"formula": "Cu10Al3", "space_group": "P6_3/m", "share_of_atoms": 0.172, "formation_energy_eV_per_atom": -0.188, "structure_is_by_analogy": true}], "energy_above_that_mixture_meV_per_atom": 14}, "notes_on_the_results": {"notes": ["The crystal lies 36 meV per atom above another structure of this formula, one from our own calculations in space group Cmcm. That structure has a formation energy of −0.330 eV per atom and 14.3 Å³ per atom, and is listed with 12 atoms in its primitive cell. On its own mesh of k-points, that structure's gap is zero in r²SCAN.", "No lower state came from starting with parallel or opposed spins."]}, "run_times": {"relaxation_and_ground_state": ["The learned potential PET-MAD, first guess at the structure, which DFT may not use (12 atoms): 10 s on 4 vCPUs (Intel Xeon).", "r²SCAN single point, 12 runs: from 9 s (12 atoms, 192 k-points, light settings) to 7.3 min (24 atoms, 90 k-points, spin-polarised, light settings) on 4 vCPUs, summing to 16 min.", "r²SCAN relaxation (12 atoms, 256 k-points, 5 steps): 57 s on 4 vCPUs (Intel Xeon).", "r²SCAN single point with band energies (12 atoms, 288 k-points, bands at 219 k-points): 73 s on 4 vCPUs (Intel Xeon 6975P-C).", "r²SCAN single point with density of states (12 atoms, 108 k-points, 864-point k-mesh for the density of states): 38 s on 4 vCPUs (AMD EPYC).", "r²SCAN+SOC single point with density of states (12 atoms, 108 k-points, 864-point k-mesh for the density of states): 3.7 min on 4 vCPUs (Intel Xeon).", "Together these used 90 vCPU-minutes."]}}